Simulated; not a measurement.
{"formula": "Ba2Sr2Fe4O11", "space_group": "Cmmm", "property": "altermagnetism and spin splitting", "method": {"name": "r²SCAN+U (U = 2.5 eV on Fe)", "program": "dft", "known_error": "Its classing of a given order agreed with a second analysis for all 137 antiferromagnets in our tests, so it is as sure as the calculated order and structure."}, "notes": ["In the calculated order, spins are parallel out to 3.83 Å, and opposed in all of the Fe1–Fe2 pairs at 3.89 Å and in none of the Fe1–Fe1 pairs at 3.90 Å. An element's sites are numbered as they come in the structure. The real crystal's pattern can be another.", "The remaining notes are on the crystal's structure and ground state.", "r²SCAN+U can choose the wrong magnetic order, or give one to a crystal that really has none."], "caution": "The crystal's structure or ground state is in some doubt; see the notes after the results.", "structure": {"cell": {"a": 7.928, "b": 15.663, "c": 3.902}, "sites": [["Ba", "4e", 0.25, 0.25, 0], ["Sr", "4g", 0.2653, 0, 0], ["Fe", "4j", 0, 0.1295, 0.5], ["Fe", "4j", 0, 0.3776, 0.5], ["O", "2c", 0.5, 0, 0.5], ["O", "4i", 0, 0.1066, 0], ["O", "4i", 0, 0.3788, 0], ["O", "4j", 0, 0.2522, 0.5], ["O", "8q", 0.236, 0.1142, 0.5]], "relaxed_in": "r²SCAN+U (U = 2.5 eV on Fe)", "starting_structure": "a guess, made by putting other elements into another crystal's structure, and relaxing or resizing it with learned potentials"}, "values": {"is_altermagnet": false, "largest_spin_moment_within_a_sphere_μB": 3.72}, "ground_state": {"method": "r²SCAN+U", "program": "dft", "energy_above_hull_meV_per_atom": 12, "magnetic_order": "antiferromagnetic"}, "notes_on_the_results": {"notes": ["It isn't an altermagnet, since a translation takes one spin's atoms to the other's, which makes the two spins' bands the same at every k-point. None of the orders that were searched is one.", "The remaining notes are on the crystal's structure and ground state.", "The crystal comes out as a metal with its U, which suits insulators: a U favours moments, and an order of charges or orbitals that would open a gap can be missed."]}}